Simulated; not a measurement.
{"film": "amorphous LaAlO₃", "guest": "Pt", "method": "Plane-wave PAW DFT in our DFT code, at Γ, in fixed periodic cells with one added atom of the guest. Many starts were proposed by a learned potential, and r²SCAN found every structure here, with a cutoff of 330 eV, coarse grids and a held total spin. Energies are single points at those structures, with a free spin and the program's search for lower electronic states, in r²SCAN, r²SCAN+rVV10 and PBEsol at 570 eV, and in HSE06 and DD-PBE0 at 510 eV. (The cutoffs are smooth, and the program's warnings quote their upper ends, 10% higher.) Another method may prefer another site, spin or path than r²SCAN's. DD-PBE0 is PBE0 with 1/ε∞ of exact exchange, here 0.29. A full shell with a wide gap was tested for a magnetic state only in r²SCAN. There is no spin–orbit coupling, and no thermal or zero-point term. A cell's highest filled and lowest empty Kohn–Sham levels are given where they lie at the guest, shifted for its images, which can put them outside the gap.", "cells": "The film is modelled by 6 periodic cells, with no surface, which were chosen from 8 for a low energy and a wide gap. First the learned potential PET-MAD-S 1.6 quenched them from the melt at a median rate of about 60 K/ps, with springs to keep hot anions from pairing. r²SCAN, in an earlier build of our DFT code, then aged each by keeping whichever of over 100 local disturbances lowered it, and r²SCAN+rVV10 relaxed it to zero stress. This record uses 2 of them.", "check_against_measurements": "We found no measured energy of solution or charge level to check these against. Ten ions' bonds in silica, two silicate glasses and As₂Se₃ were a mean of 3.7% from those in X-ray absorption, and mostly too long, which missed our mark of 3%. The measured ions have compensating charges nearby, which these lack, and six are in a glass of another composition.", "known_errors": "Cells scatter by a median 0.14 eV, and in 10 trials another seed's first search moved the stablest energy by a mean of 0.15 eV (each about 6% of a typical one), and at worst by 0.65 eV. In cells four times as large, 9 energies at charge +1 moved by a mean of 0.02 eV (about 1%), 16 at +2 by 0.10 eV (2%), and 10 at higher charges by 0.25 eV (5%), and at worst by 0.53 eV. About a tenth of charged sites have a potential that is centred away from the guest, and can be further off. VASP's r²SCAN, at the same structures, differed from 21 energies of solution by a mean of 0.04 eV (1.5%). A search twice as hard found a site over 0.1 eV lower for 16 of 81 charges, and ended that much higher for 3. Real films have rarer and deeper sites, and other defects, than a few small cells do, and their density may differ.", "film_alone": {"atoms_in_a_cell": {"Al": 21, "La": 21, "O": 63}, "density_g_per_cm3": 4.99, "r²SCAN_permittivity_at_Γ_as_a_median_of_three_cells": {"static": 16.14, "optical": 3.48}, "gap_at_Γ_eV": {"r²SCAN": 4.15, "r²SCAN+rVV10": 4.06, "PBEsol": 3.61, "HSE06": 5.2, "DD-PBE0": 6.3}}, "definitions": "An energy of solution is that of moving one atom from its own crystal (fcc Pt, relaxed in each semilocal method on a dense mesh), or from the vacuum, to the lowest site found in a cell. Any electrons go to or from the middle of that method's gap. A real contact sets another Fermi level, and each eV higher adds the charge × 1 eV, so a negative energy needn't mean that the metal dissolves. A charge is the whole cell's, and needn't be the guest's oxidation state. Its images are corrected by Kumagai and Oba's scheme. Charges from −1 to +4 were tried. A learned potential relaxed over 100 starts in a cell, in its voids and its bonds, and at each charge r²SCAN relaxed the lowest few and some others. In cell 1 r²SCAN also started from low sites found there for Fe, Zn and Ru. In cell 2 r²SCAN also started from low sites found there for Mg, Ti and Mn. The guest replaces no atom, so a slow reaction with the film could end lower. A charge has values only if r²SCAN leaves no loose electron, hole or spin in the film in at least half of the cells, though the film's own bonds may take up or give a pair of electrons. A level under 0 or over the gap lies in a band. Two of the film's atoms count as bonded up to 0.33 Å over their covalent radii's sum, unless both are Si, Ge, B or P and they share two or more N, O or C neighbours. A bond is listed as broken or made only if their distance also changes by over 0.5 Å, and a metal's contacts with metals, Si or Ge aren't listed.", "stablest_charge_at_mid-gap": {"r²SCAN": "0", "r²SCAN+rVV10": "0", "PBEsol": "0", "HSE06": "+2", "DD-PBE0": "+2"}, "its_mean_energy_of_solution_eV": {"from_its_crystal": {"r²SCAN": 1.68, "r²SCAN+rVV10": 1.61, "PBEsol": 1.68}, "from_the_free_atom": {"r²SCAN": -3.99, "r²SCAN+rVV10": -4.5, "PBEsol": -4.73, "HSE06": -3.29, "DD-PBE0": -3.43}}, "references'_moments_μB": {"the_free_atom": 2.0}, "mean_charge_levels_over_the_valence_edge_eV": {"r²SCAN": {"+4/+3": -0.04, "+3/+2": 0.22, "+2/0": 1.91, "0/−1": 3.62}, "r²SCAN+rVV10": {"+4/+3": -0.07, "+3/+2": 0.22, "+2/0": 1.92, "0/−1": 3.59}, "PBEsol": {"+4/+2": 0.07, "+2/0": 1.62, "0/−1": 3.32}, "HSE06": {"+4/+3": 0.72, "+3/+2": 0.78, "+2/0": 2.62, "0/−1": 4.46}, "DD-PBE0": {"+4/+3": 1.26, "+3/+2": 1.36, "+2/0": 3.27, "0/−1": 5.09}}, "methods_agree_on": {"the_stablest_charge": false, "the_sign_from_its_crystal": true, "the_sign_from_the_free_atom": true}, "by_charge": {"−1": {"mean_from_its_crystal_eV": {"r²SCAN": 3.22, "r²SCAN+rVV10": 3.17, "PBEsol": 3.2}, "mean_from_the_free_atom_eV": {"r²SCAN": -2.44, "r²SCAN+rVV10": -2.94, "PBEsol": -3.21, "HSE06": -1.39, "DD-PBE0": -1.25}, "r²SCAN_lowest_sites": {"cell 1": {"from_its_crystal_eV": 3.38, "charge_correction_in_that_eV": 0.14, "film's_bonds_changed": {"broken": {"La–O": 2}, "made": {"Al–O": 1, "La–O": 3}}, "neighbours_Å": "O 2.15, Al 2.62, Al 2.78, La 2.79, La 4.00", "guest's_Bader_charge_e": -0.81, "cell's_moment_μB": 1.0, "guest's_Hirshfeld_moment_μB": 0.52, "highest_filled_level": {"over_the_film's_valence_edge_eV": 1.36, "share_on_the_guest": 0.43}, "lowest_empty_level": {"over_the_film's_valence_edge_eV": 2.76, "share_on_the_guest": 0.51}, "atoms_within_3.6_Å_of_the_guest_xyz": "O 0.99 1.58 -1.08; Al 0.04 -2.38 -1.11; Al -2.31 -0.26 -1.53; La 2.37 -0.95 1.11; O -2.80 -0.55 0.14; O -1.37 -1.66 -2.08; Al -0.35 2.23 -2.06; O -1.75 1.19 -2.29; O 1.43 -2.88 -0.14; O 0.48 1.89 2.58; O -1.88 2.68 0.82; La 1.94 0.04 -2.90; La -2.73 0.92 2.02"}, "cell 2": {"from_its_crystal_eV": 3.07, "charge_correction_in_that_eV": 0.11, "film's_bonds_changed": {"broken": {"La–O": 1}, "made": {"La–O": 1}}, "neighbours_Å": "O 2.03, O 2.06, La 2.91, La 3.47", "guest's_Bader_charge_e": -0.62, "cell's_moment_μB": 1.0, "guest's_Hirshfeld_moment_μB": 0.16, "atoms_within_3.6_Å_of_the_guest_xyz": "O -1.70 -0.58 -0.94; O 1.77 0.82 0.67; Al -0.66 -1.15 -2.30; Al 2.30 -0.78 1.27; La 1.90 1.13 -1.89; La 0.43 3.01 1.03; O 1.30 -1.67 2.44; La -2.43 1.80 -1.19; O -0.62 1.81 2.70; O -2.95 1.14 0.98; Al -2.08 0.92 2.47; O -0.17 -2.80 -1.85; O 0.82 -0.74 -3.24; O -0.35 1.82 -2.90; La 0.41 -3.35 0.83; O 2.88 -2.08 0.21"}}}, "0": {"mean_from_its_crystal_eV": {"r²SCAN": 1.68, "r²SCAN+rVV10": 1.61, "PBEsol": 1.68}, "mean_from_the_free_atom_eV": {"r²SCAN": -3.99, "r²SCAN+rVV10": -4.5, "PBEsol": -4.73, "HSE06": -3.24, "DD-PBE0": -3.19}, "r²SCAN_lowest_sites": {"cell 1": {"from_its_crystal_eV": 2.09, "film's_bonds_changed": {"broken": {"La–O": 2}, "made": {"La–O": 1}}, "neighbours_Å": "O 2.04, O 2.09, La 2.77, Al 2.88", "guest's_Bader_charge_e": -0.2, "cell's_moment_μB": 0, "highest_filled_level": {"over_the_film's_valence_edge_eV": 0.82, "share_on_the_guest": 0.65}, "atoms_within_3.6_Å_of_the_guest_xyz": "O 0.72 1.60 -1.04; O -0.34 -1.86 0.87; Al -0.40 -2.61 -0.72; La 2.14 -1.05 1.40; Al -2.54 -0.45 -1.28; Al -0.71 2.19 -1.89; La 1.78 -0.33 -2.43; O -1.99 1.00 -2.08; O -1.58 -1.87 -1.85; O -3.02 -0.77 0.37; O 1.09 -2.80 -1.55; O 0.25 1.68 2.93; O -2.16 2.47 1.15; O 2.83 1.32 1.61; O 3.30 -1.07 -0.76"}, "cell 2": {"from_its_crystal_eV": 1.26, "film's_bonds_changed": {"broken": {"La–O": 1}, "made": {"La–O": 1}}, "neighbours_Å": "O 2.01, O 2.05, La 2.97, La 3.64", "guest's_Bader_charge_e": -0.3, "cell's_moment_μB": 0, "highest_filled_level": {"over_the_film's_valence_edge_eV": 0.87, "share_on_the_guest": 0.62}, "atoms_within_3.6_Å_of_the_guest_xyz": "O -1.66 -0.66 -0.92; O 1.78 0.78 0.64; Al -0.61 -1.16 -2.30; Al 2.33 -0.78 1.30; La 2.02 1.09 -1.89; O 1.26 -1.64 2.42; O -2.86 1.11 0.97; La 0.48 3.02 1.05; La -2.43 1.75 -1.22; O -0.55 1.79 2.68; Al -2.02 0.89 2.47; O -0.10 -2.81 -1.81; O -0.31 1.76 -2.83; O 0.88 -0.77 -3.22; O 2.70 -2.10 0.18"}}}, "+1": {"mean_from_its_crystal_eV": {"r²SCAN": 2.51, "r²SCAN+rVV10": 2.39, "PBEsol": 2.67}, "mean_from_the_free_atom_eV": {"r²SCAN": -3.15, "r²SCAN+rVV10": -3.72, "PBEsol": -3.74, "HSE06": -2.52, "DD-PBE0": -2.57}, "r²SCAN_lowest_sites": {"cell 1": {"from_its_crystal_eV": 2.59, "charge_correction_in_that_eV": -0.02, "film's_bonds_changed": {"broken": {"Al–O": 1, "La–O": 9}, "made": {"La–O": 13}}, "neighbours_Å": "O 2.07, O 2.11, O 2.27", "guest's_Bader_charge_e": 0.35, "cell's_moment_μB": 1.0, "guest's_Hirshfeld_moment_μB": 0.66, "highest_filled_level": {"over_the_film's_valence_edge_eV": 1.27, "share_on_the_guest": 0.52}, "lowest_empty_level": {"over_the_film's_valence_edge_eV": 2.76, "share_on_the_guest": 0.61}, "atoms_within_3.6_Å_of_the_guest_xyz": "O -0.08 -1.59 -1.33; O -0.42 1.81 1.00; O 0.69 -0.44 2.12; O -2.66 0.18 -0.62; O -0.64 1.23 -2.64; La -1.55 -1.39 2.30; La -1.66 2.56 -0.84; Al 2.19 -1.32 1.91; La 1.72 2.25 1.63; Al -0.98 -3.07 -0.94; O 2.56 -2.29 0.52; O 1.39 2.85 -1.60; La -2.12 -0.59 -2.79"}, "cell 2": {"from_its_crystal_eV": 2.44, "charge_correction_in_that_eV": 0.09, "film's_bonds_changed": {"broken": {"La–O": 1}, "made": {"La–O": 1}}, "neighbours_Å": "O 1.94, O 1.96, Al 3.09", "guest's_Bader_charge_e": 0.18, "cell's_moment_μB": 1.0, "guest's_Hirshfeld_moment_μB": 0.64, "highest_filled_level": {"over_the_film's_valence_edge_eV": 0.16, "share_on_the_guest": 0.54}, "lowest_empty_level": {"over_the_film's_valence_edge_eV": 1.11, "share_on_the_guest": 0.61}, "atoms_within_3.6_Å_of_the_guest_xyz": "O -1.44 -0.64 -1.13; O 1.80 0.64 0.43; Al 2.45 -0.91 1.11; Al -0.57 -1.27 -2.56; O -2.75 1.02 0.73; O -0.48 1.77 2.43; Al -1.94 0.85 2.25; O 1.33 -1.72 2.21; La 2.12 1.05 -2.12; La 0.50 3.10 0.83; La -2.39 1.73 -1.46; O -0.25 1.71 -3.01; O 2.75 -2.19 -0.04; O -0.05 -2.87 -2.03; O 0.94 -0.80 -3.35"}}}, "+2": {"mean_from_its_crystal_eV": {"r²SCAN": 2.0, "r²SCAN+rVV10": 1.84, "PBEsol": 2.05}, "mean_from_the_free_atom_eV": {"r²SCAN": -3.67, "r²SCAN+rVV10": -4.27, "PBEsol": -4.37, "HSE06": -3.29, "DD-PBE0": -3.43}, "r²SCAN_lowest_sites": {"cell 1": {"from_its_crystal_eV": 1.97, "charge_correction_in_that_eV": 0.19, "film's_bonds_changed": {"broken": {"Al–O": 1, "La–O": 9}, "made": {"La–O": 13}}, "neighbours_Å": "O 2.02, O 2.05, O 2.06, O 2.10", "guest's_Bader_charge_e": 0.79, "cell's_moment_μB": 0, "highest_filled_level": {"over_the_film's_valence_edge_eV": 0.18, "share_on_the_guest": 0.52}, "lowest_empty_level": {"over_the_film's_valence_edge_eV": 3.32, "share_on_the_guest": 0.48}, "atoms_within_3.6_Å_of_the_guest_xyz": "O 0.46 -0.80 1.80; O -0.03 -1.75 -1.06; O -0.36 1.73 1.07; O -0.37 0.86 -1.88; O -2.86 -0.92 -0.16; La -1.85 2.61 -0.48; Al 2.09 -1.39 2.04; Al 1.02 1.76 -2.53; La -1.71 -1.51 2.41; La -2.12 -0.78 -2.48; La 1.78 2.33 1.64; O 1.56 2.77 -1.18; Al -0.95 -3.23 -0.68"}, "cell 2": {"from_its_crystal_eV": 2.03, "charge_correction_in_that_eV": 0.33, "film's_bonds_changed": {"broken": {"Al–O": 2, "La–O": 9}, "made": {"Al–O": 3, "La–O": 12}}, "neighbours_Å": "O 2.00, O 2.01, O 2.03, O 2.08", "guest's_Bader_charge_e": 0.74, "cell's_moment_μB": 0, "highest_filled_level": {"over_the_film's_valence_edge_eV": 0.27, "share_on_the_guest": 0.52}, "lowest_empty_level": {"over_the_film's_valence_edge_eV": 3.55, "share_on_the_guest": 0.41}, "atoms_within_3.6_Å_of_the_guest_xyz": "O -0.80 1.48 1.08; O -0.99 -1.36 1.10; O 0.99 1.25 -1.25; O 0.83 -1.54 -1.14; Al 1.78 -0.24 -1.85; Al 0.23 -2.27 1.98; La -1.43 -2.56 -1.13; O -3.21 -0.27 -0.69; La -2.17 0.10 2.68; La -2.28 2.72 -0.18"}}}, "+3": {"mean_from_its_crystal_eV": {"r²SCAN": 3.86, "r²SCAN+rVV10": 3.65, "PBEsol": 3.79}, "mean_from_the_free_atom_eV": {"r²SCAN": -1.81, "r²SCAN+rVV10": -2.46, "PBEsol": -2.63, "HSE06": -1.47, "DD-PBE0": -1.64}, "r²SCAN_lowest_sites": {"cell 1": {"from_its_crystal_eV": 3.8, "charge_correction_in_that_eV": 0.61, "film's_bonds_changed": {"broken": {"Al–O": 1, "La–O": 9}, "made": {"La–O": 13}}, "neighbours_Å": "O 2.01, O 2.03, O 2.05, O 2.11, O 2.25", "guest's_Bader_charge_e": 1.19, "cell's_moment_μB": 1.0, "guest's_Hirshfeld_moment_μB": 0.61, "highest_filled_level": {"over_the_film's_valence_edge_eV": -0.41, "share_on_the_guest": 0.36}, "lowest_empty_level": {"over_the_film's_valence_edge_eV": 0.75, "share_on_the_guest": 0.57}, "atoms_within_3.6_Å_of_the_guest_xyz": "O 0.57 -0.80 1.75; O 0.09 -1.71 -1.09; O -0.27 1.74 1.06; O -0.26 0.92 -1.88; O -2.24 -0.13 -0.16; La -1.73 2.64 -0.56; Al 2.22 -1.37 2.01; Al 1.13 1.81 -2.56; La -1.96 -0.72 -2.61; Al -0.83 -3.19 -0.72; La -1.54 -1.58 2.58; O 1.69 2.78 -1.19; La 1.90 2.39 1.63"}, "cell 2": {"from_its_crystal_eV": 3.92, "charge_correction_in_that_eV": 0.8, "film's_bonds_changed": {"broken": {"Al–O": 2, "La–O": 8}, "made": {"Al–O": 3, "La–O": 12}}, "neighbours_Å": "O 1.90, O 1.96, O 1.99, O 2.01", "guest's_Bader_charge_e": 1.08, "cell's_moment_μB": 1.0, "guest's_Hirshfeld_moment_μB": 0.49, "highest_filled_level": {"over_the_film's_valence_edge_eV": -0.41, "share_on_the_guest": 0.43}, "lowest_empty_level": {"over_the_film's_valence_edge_eV": 0.16, "share_on_the_guest": 0.47}, "atoms_within_3.6_Å_of_the_guest_xyz": "O -0.76 1.41 1.02; O 0.78 -1.44 -1.09; O -0.98 -1.35 1.10; O 1.02 1.23 -1.22; Al 1.83 -0.23 -1.87; Al 0.20 -2.30 2.00; La -1.51 -2.64 -1.11; O -3.21 -0.30 -0.67; La -2.24 0.06 2.72"}}}, "+4": {"mean_from_its_crystal_eV": {"r²SCAN": 5.98, "r²SCAN+rVV10": 5.75, "PBEsol": 5.51}, "mean_from_the_free_atom_eV": {"r²SCAN": 0.31, "r²SCAN+rVV10": -0.36, "PBEsol": -0.9, "HSE06": 0.41, "DD-PBE0": 0.25}, "r²SCAN_lowest_sites": {"cell 1": {"from_its_crystal_eV": 6.22, "charge_correction_in_that_eV": 1.3, "film's_bonds_changed": {"broken": {"Al–O": 1, "La–O": 8}, "made": {"La–O": 8}}, "neighbours_Å": "O 1.98, O 2.00, O 2.03, O 2.04, O 2.05", "guest's_Bader_charge_e": 1.44, "cell's_moment_μB": 0, "lowest_empty_level": {"over_the_film's_valence_edge_eV": 0.3, "share_on_the_guest": 0.49}, "atoms_within_3.6_Å_of_the_guest_xyz": "O 0.35 1.74 -0.88; O 1.80 -0.87 -0.14; O -0.94 -0.86 -1.58; O 0.88 0.63 1.72; O -1.87 0.81 0.26; Al -2.37 0.20 -1.33; Al 2.14 -0.95 1.71; La -0.55 2.87 1.34; O -2.00 -1.35 2.13; La 2.54 0.82 -1.98; O 0.97 -2.07 2.43; Al -0.51 2.21 -2.47"}, "cell 2": {"from_its_crystal_eV": 5.74, "charge_correction_in_that_eV": 1.44, "film's_bonds_changed": {"broken": {"Al–O": 1, "La–O": 19}, "made": {"Al–O": 1, "La–O": 11}}, "neighbours_Å": "O 1.96, O 1.96, O 1.96, O 2.01, O 2.05", "guest's_Bader_charge_e": 1.4, "cell's_moment_μB": 0, "highest_filled_level": {"over_the_film's_valence_edge_eV": -0.34, "share_on_the_guest": 0.37}, "lowest_empty_level": {"over_the_film's_valence_edge_eV": 1.0, "share_on_the_guest": 0.43}, "atoms_within_3.6_Å_of_the_guest_xyz": "O 1.95 0.13 -0.18; O 0.23 0.68 1.82; O -0.70 -1.81 -0.30; O -0.16 0.17 -2.00; O -2.01 0.36 0.24; Al -1.55 0.79 1.91; Al 2.72 -1.17 0.70; O 1.63 -1.92 1.84; La -2.40 1.43 -1.94; Al -0.08 -1.02 -3.28; La 2.34 1.04 -2.33; La -3.06 -1.84 0.40"}}}}, "doubts": ["Some of these results are doubtful; see the notes after them."], "notes_on_the_results": {"doubts": ["At charge +4 in cell 2, the charge may only just stay at the guest, as it didn't in the search's first look, which can have been at another site."]}, "run_times": ["the guest's starting places, by geometry alone, 2 runs: 6 to 9 s each on 4 vCPUs (AMD EPYC 9755, AMD EPYC 9845).", "relaxations with a learned potential, and not DFT, 24 runs (106 atoms): 3 to 23 s each on one shared H100.", "relaxations at each charge, in r²SCAN at the searches' cutoff, in our DFT code, 2 runs (106 atoms): 199 to 243 s each on one H100.", "relaxations at each charge, in r²SCAN at the searches' cutoff, in our DFT code, 12 runs (106 atoms): 639 to 2,058 s each on 4 vCPUs (AMD EPYC 9755).", "relaxations of the film with the guest taken out, in r²SCAN at the searches' cutoff, in our DFT code, 6 runs (105 atoms): 396 to 1,205 s each on 4 vCPUs (AMD EPYC 9755).", "single points in r²SCAN, with the search for lower states, in our DFT code, 6 runs (105 atoms): 61 to 357 s each on 8 vCPUs (AMD EPYC 9755).", "single points in r²SCAN, then r²SCAN+rVV10, then PBEsol, with the search for lower states, in our DFT code, 14 runs (105 to 106 atoms): 85 to 416 s each on 8 vCPUs (AMD EPYC, AMD EPYC 9755, Intel Xeon).", "single points in HSE06, then DD-PBE0, with the search for lower states, in our DFT code, 2 runs (105 atoms): 16 to 19 s each on one H200.", "single points in HSE06, then DD-PBE0, with the search for lower states, in our DFT code, 12 runs (106 atoms): 28 to 59 s each on one H100.", "the free atom in r²SCAN, in our DFT code (1 atoms): 597 s on 8 vCPUs (Intel Xeon).", "the free atom in r²SCAN+rVV10, in our DFT code (1 atoms): 1,055 s on 8 vCPUs (Intel Xeon).", "the free atom in PBEsol, in our DFT code (1 atoms): 42 s on 8 vCPUs (AMD EPYC).", "the free atom in HSE06, in our DFT code (1 atoms): 280 s on 8 vCPUs (Intel Xeon).", "the free atom in DD-PBE0, in our DFT code (1 atoms): 168 s on 8 vCPUs (AMD EPYC 9755).", "the guest's own crystal, relaxed in r²SCAN, in our DFT code (1 atoms): 18 s on 8 vCPUs (Intel Xeon).", "the guest's own crystal, relaxed in r²SCAN+rVV10, in our DFT code (1 atoms): 19 s on 8 vCPUs (Intel Xeon).", "the guest's own crystal, relaxed in PBEsol, in our DFT code (1 atoms): 13 s on 8 vCPUs (Intel Xeon)."]}